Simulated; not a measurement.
{"step": "AlH(Cp)* → Al(Cp)* + H*", "abbreviations": {"Cp": "cyclopentadienyl, C5H5"}, "face": "Al₃Sc(111)", "about": "Part of a network of reactions for the thermal atomic layer deposition of Al3Sc on itself. The slab was cut from the crystal at rev-vdW-DF2's lattice (a = 4.094 Å), and is 7.3 Å thick, with its lowest 50% of atoms held and Al and Sc outermost. In rev-vdW-DF2 it had the lowest surface energy of 9 endings of 5 low-index faces that aren't polar, each in its smallest cell, at chemical potentials midway between those of the film's equilibria with its two neighbouring solids. In rev-vdW-DF2's tests of this slab with Cl, CO and an adatom, a finer k-mesh than the energies' moved an energy of adsorption by up to 0.03 eV (2.3%), a wider cell (where the site was the same) by 0.04 eV (2.8%), and more held layers by 0.11 eV (7.6%), where the percentages are of those energies' mean size.", "method": "Plane-wave PAW DFT in our DFT code. rev-vdW-DF2 made the structures and vibrations, from starts that learned potentials proposed, and r²SCAN+rVV10, optB88-vdW and RPBE are single points on those structures. optB88-vdW is close kin to rev-vdW-DF2, so their agreement shows little, and RPBE has no dispersion, so it binds large fragments too weakly. A star marks what is adsorbed. Each fragment is alone in its cell on a clean face, where a film that grows is crowded and rough. Energies are electronic, with no zero-point energy unless they say so. The slab is Al48Sc16, with its lowest 32 atoms held, in a cell of 1.16 nm² by 25 Å, with a dipole correction. Its k-mesh is 2×2 shifted for structures and 3×3 shifted for energies, which are extrapolated from a Gaussian smearing of 0.2 eV. Each energy had a search for lower electronic states. rev-vdW-DF2's also tested for a magnet, and the other methods have spin only where it found one. Wavenumbers are with the slab held still, so by the reduced mass the stretch of a bond to one of its atoms is too low, by up to about half where that atom is much the lighter. Reactants and products are each at their lowest found, and apart, from runs that aren't among those timed here. Atoms count as bonded within 1.22 times the sum of their covalent radii plus 0.1 Å, and hollows of different stacking aren't told apart.", "search": "The learned potential PET-MAD began 18 scans and 40 guesses with the bonds half made, and refined the lowest, which it also tried at 24 other places. Another learned potential climbed from 32 copies of the lowest tops. DFT tried 4 of the lowest paths, and a lower one may exist. Moves between sites and conformers are taken to be faster than the step. One calculator jumped between all these structures, which is the likely cause of any warning on its trajectory's energy.", "known_errors": ["Against 15 barriers of small molecules on Ru, Rh, Ir and NiAl, derived from measurements (three are those of functionals that match molecular beams, one of them RPBE), the mean absolute error was 0.41 eV (46% of the mean size) in rev-vdW-DF2, 0.50 (55%) in r²SCAN+rVV10, 0.35 (39%) in optB88-vdW and 0.16 (18%) in RPBE. On average rev-vdW-DF2 put the 7 from the gas 0.56 eV (77%) too low, the 5 splittings on the surface 0.29 eV (31%) too low and the 3 recombinations 0.28 eV (22%) too high. In rev-vdW-DF2, 29 differences between them of over 0.2 eV (0.87 on average) were 58% off, and 86% had the right sign. So rev-vdW-DF2 missed our pass mark (0.2 eV and 25%, with differences under 50% off and 85% right in sign). RPBE met it. Trends between faces are barely tested. No measured case had a halogen, a precursor or a large ligand, or was on Mo or a silicide.", "In all 26 whole reactions that were checked against tabulated enthalpies (of metal halides, carbonyls and RuO₄), all four methods put the way from the gaseous precursor to the film too far uphill, by a mean 1.6 to 1.9 eV a molecule (47% to 57% of the mean size). Their spread doesn't show this error, and how it's shared among the steps is unknown.", "A random 162 steps were searched again on PET-MAD alone, about three times as hard and from another seed. In rev-vdW-DF2 its top was over 0.1 eV lower (about 14% of a typical barrier) in 24, and that much higher in 11. Only 10 of the lower ones were converged saddles that lead to the products, and those were at most 0.5 eV lower.", "As a test of the program alone, VASP made r²SCAN+rVV10 single points on the same structures for 1099 steps of smaller fragments without spin. Its barriers differed from our DFT code's by a mean 0.004 eV (0.6% of their mean size), and by at most 0.03."], "outcome": "The top is a saddle that was converged on DFT's forces, with a negative curvature along its mode. DFT relaxations from its two sides gave the structures before and after it. Those could stop at 0.05 eV/Å, so either may be a shelf and no true minimum.", "top_above_the_reactants_eV": {"rev-vdW-DF2": 0.23, "r²SCAN+rVV10": 0.26, "optB88-vdW": 0.25, "RPBE": 0.22, "range": "0.04 eV, 17% of their mean size (0.03 eV without RPBE)"}, "reaction_energy_eV": {"rev-vdW-DF2": -0.1, "r²SCAN+rVV10": -0.22, "optB88-vdW": -0.08, "RPBE": -0.23, "range": "0.15 eV, 95% of their mean size (0.14 eV without RPBE)", "signs": "agree"}, "rates": {"about": "By transition-state theory, at kT/h over the highest in free energy of the top and the two sides, with no tunnelling, diffusion or count of equivalent paths. Where two fragments meet, a constant is per site, and is to be multiplied by both coverages. The adsorbate's atoms vibrate harmonically on a rigid slab, with imaginary modes and those under 50 cm⁻¹ raised to that, which understates the entropy of what is loosely bound.", "°C": [200, 300, 400], "forward": {"rev-vdW-DF2_zero_point_change_to_the_top_eV": -0.08, "rev-vdW-DF2_prefactor_over_the_top_at_300_°C_per_s": "1.3e+13", "log10_rate_constant_per_s": {"rev-vdW-DF2": [11.5, 11.8, 12.1], "r²SCAN+rVV10": [11.1, 11.5, 11.8], "optB88-vdW": [11.2, 11.6, 11.9], "RPBE": [11.5, 11.8, 12.1], "range": [0.4, 0.3, 0.3], "range_without_RPBE": [0.4, 0.3, 0.3]}}, "backward": {"rev-vdW-DF2_zero_point_change_to_the_top_eV": -0.05, "rev-vdW-DF2_prefactor_over_the_top_at_300_°C_per_s": "1.0e+13", "log10_rate_constant_per_s": {"rev-vdW-DF2": [10.0, 10.6, 11.0], "r²SCAN+rVV10": [8.4, 9.2, 9.8], "optB88-vdW": [10.0, 10.5, 11.0], "RPBE": [8.6, 9.4, 10.0], "range": [1.6, 1.4, 1.2], "range_without_RPBE": [1.6, 1.4, 1.2]}}}, "in_rev-vdW-DF2": {"apart": {"AlH(Cp)*": "Al to 2 Al and 1 Sc; H to 1 Sc", "Al(Cp)*": "Al to 3 Al", "H*": "H to 2 Al and 1 Sc"}, "along_the_path": {"before": {"eV_against_the_top_on_the_structures_mesh": -0.24, "parting_Al1–H12_Å": 1.71, "bonded": "Al to 2 Al and 1 Sc; H to 1 Sc"}, "top": {"eV_against_the_top_on_the_structures_mesh": 0.0, "parting_Al1–H12_Å": 2.05, "bonded": "Al to 2 Al and 1 Sc; H to 1 Sc"}, "after": {"eV_against_the_top_on_the_structures_mesh": -0.09, "parting_Al1–H12_Å": 3.14, "bonded": "Al to 2 Al and 1 Sc; H to 2 Al and 1 Sc"}}, "at_the_top": {"bonds_to_the_slab_Å": {"Al1–Sc(s)": [2.67], "Al1–Al(s)": [2.91, 2.99], "H12–Sc(s)": [2.0]}, "own_bonds_Å": {"Al1–C2": 2.23, "Al1–C4": 2.25, "C2–C4": 1.43, "Al1–C6": 2.28, "C4–C6": 1.42, "Al1–C8": 2.29, "C6–C8": 1.42, "Al1–C10": 2.26, "C2–C10": 1.43, "C8–C10": 1.42}, "bader_charge_e": -0.45, "bader_charges_e": {"Al1": 1.05, "C2": -0.24, "C4": -0.22, "C6": -0.21, "C8": -0.2, "C10": -0.22}, "work_function_eV": {"clean": 4.43, "with_it": 3.83}, "d_band_centre_of_the_bonded_atoms_when_clean_eV": 1.95, "largest_move_of_a_slab_atom_Å": 0.15, "wavenumbers_cm-1": "333i 28 33 44 83 113 130 231 239 431 511 588 592 783 786 810 838 840 878 879 1001 1003 1050 1053 1114 1159 1245 1339 1340 1416 1418 3130 3133 3145 3146 3156", "structure_Å": "Al1 0.00 0.00 2.12; C2 1.29 -0.45 3.88; H3 2.38 -0.39 3.78; C4 0.42 0.62 4.24; H5 0.72 1.64 4.45; C6 -0.92 0.12 4.20; H7 -1.82 0.70 4.38; C8 -0.87 -1.25 3.83; H9 -1.72 -1.90 3.68; C10 0.50 -1.61 3.63; H11 0.86 -2.58 3.31; H12 1.17 1.46 1.28; Sc(s) -0.13 1.27 -0.23; Al(s) -1.67 -1.23 -0.04; Al(s) 1.32 -1.29 -0.13"}}, "run_times": ["a search for a fragment's poses with the learned potential PET-MAD (76 atoms): 454 s on 16 vCPUs (AMD EPYC).", "a search for a step's saddles with the learned potential PET-MAD (76 atoms): 825 s on 16 vCPUs (AMD EPYC).", "rev-vdW-DF2 search for a saddle and its ends in our DFT code, with the learned potential PET-MAD choosing the steps, 2 runs (76 atoms): 438 to 575 s each on 16 vCPUs (AMD EPYC).", "rev-vdW-DF2 relaxation of a slab in our DFT code (64 atoms): 17 s on 16 vCPUs (AMD EPYC).", "rev-vdW-DF2 single point on a slab in our DFT code, with a search for lower electronic states, 3 runs (64 to 76 atoms): 14 to 180 s each on 16 vCPUs (AMD EPYC).", "r²SCAN+rVV10 single point on a slab in our DFT code, with a search for lower electronic states, 2 runs (64 to 76 atoms): 59 to 114 s each on 16 vCPUs (AMD EPYC, Intel Xeon).", "optB88-vdW single point on a slab in our DFT code, with a search for lower electronic states, 2 runs (64 to 76 atoms): 23 to 44 s each on 16 vCPUs (AMD EPYC).", "RPBE single point on a slab in our DFT code, with a search for lower electronic states, 2 runs (64 to 76 atoms): 12 to 26 s each on 16 vCPUs (AMD EPYC).", "searches for saddles and their ends with a learned potential, and not DFT (76 atoms): 12 s on one shared H100.", "rev-vdW-DF2 force constants of an adsorbate by finite differences in our DFT code, 2 runs (76 atoms): 431 to 484 s each on 16 vCPUs (AMD EPYC)."]}